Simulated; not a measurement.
{"formula": "C14H14Cl2N2OZn", "space_group": "P-1", "property": "relaxed structure and formation energy", "method": {"name": "r²SCAN+rVV10", "program": "dft", "known_error": "On molecular and organic crystals with hydrogen in our tests, none with a Hubbard U, it put 14 formation energies 0.1 eV per atom below their measured enthalpies, and made volumes 5% too small, on average. Its competing phases and elements may have used any of our builds. Put on one zero, their energies agreed within 0.13 meV per atom in nine of ten, but about one magnetic run in fifty ended in another state."}, "notes": ["The hull is built from a list of measured and predicted phases of these elements, in the same method. Most of those were relaxed by a learned potential and then loosely by DFT, which in a few left the potential's cell as it was.", "The formation energy leaves out zero-point energy, which matters with so much hydrogen.", "The cohesive energy is relative to free atoms, and not to free molecules.", "An organic compound can lie far above the hull and still keep, since its bonds change only over high barriers.", "The groups are judged by their atoms' distances, and leave out bonds to metals.", "A label such as N1 counts that element's sites, in the structure's order.", "The formation energy is relative to N₂ molecules, H₂ molecules, hcp Zn, graphite, O₂ molecules and Cl₂ molecules.", "Our list of phases has no other structure of this formula, so none was compared.", "In a crystal of molecules, the gap in r²SCAN+rVV10 was typically 35 to 45% narrower than by G₀W₀ in our tests."], "values": {"formation_energy_eV_per_atom": -0.21, "energy_above_hull_meV_per_atom": 194, "cohesive_energy_eV_per_atom": 4.84, "band_gap_eV": 2.01, "gap_is_direct": false, "least_direct_gap_eV": 2.03, "density_g_per_cm3": 1.69, "volume_Å3_per_atom": 10.45, "magnetic_order": "none", "covalent_groups_of_non_metals_per_formula_unit": {"C14H14N2O": 1}, "dimensions_of_bonding": 0, "is_polar": false, "nearest_neighbours_Å": {"H–C": 1.08, "N–C": 1.29, "C–O": 1.33, "C–C": 1.38, "N–Zn": 2.03, "Zn–Cl": 2.2}, "neighbours": {"N1 and N2": "2 C at 1.29 to 1.41 Å (120 to 122° apart) and 1 Zn at 2.03 to 2.08 Å", "H1, H2, H3, H4, H5, H6, H7, H8, H9, H10, H11, H12, H13 and H14": "1 C at 1.08 to 1.10 Å", "Zn": "2 N at 2.03 and 2.08 Å and 2 Cl at 2.20 and 2.23 Å [ZnN₂Cl₂, with angles of 81 to 125°]", "C1": "3 H (1 at 1.08 and 2 at 1.09 Å) and 1 O at 1.44 Å", "C2, C3, C7, C11, C12, C13 and C14": "1 H at 1.08 to 1.09 Å and 2 C at 1.38 to 1.40 Å (C–C–C 118 to 121°)", "C4": "1 O at 1.33 Å, 1 N at 1.33 Å and 1 C at 1.40 Å", "C5": "3 H (2 at 1.09 and 1 at 1.10 Å) and 1 C at 1.50 Å", "C6": "3 C (2 at 1.40 and 1 at 1.50 Å)", "C8 and C9": "2 C at 1.39 to 1.45 Å and 1 N at 1.35 to 1.41 Å", "C10": "1 H at 1.08 Å, 1 N at 1.29 Å and 1 C at 1.45 Å (N–C–C 119°)", "O": "2 C at 1.33 and 1.44 Å (118° apart)", "Cl1 and Cl2": "1 Zn at 2.20 to 2.23 Å"}, "lowest_mixture_of_other_formulas": [{"formula": "C", "share_of_atoms": 0.368}, {"formula": "NH4Cl", "space_group": "P-43m", "share_of_atoms": 0.353, "formation_energy_eV_per_atom": -0.706, "structure_is_from": "the Materials Project"}, {"formula": "CH4", "space_group": "I-43m", "share_of_atoms": 0.221, "formation_energy_eV_per_atom": -0.258, "structure_is_from": "the Materials Project"}, {"formula": "ZnO", "space_group": "P6_3mc", "share_of_atoms": 0.059, "formation_energy_eV_per_atom": -1.665, "structure_is_from": "the Materials Project"}], "energy_above_that_mixture_meV_per_atom": 194}, "measured": ["Measured at an unlisted temperature: a = 8.025 Å, b = 9.209 Å, c = 10.464 Å, α = 95.05°, β = 93.45° and γ = 92.38° (Dong et al., Dalton transactions, 2015; COD 7033482). The relaxed volume is 7.5% smaller. In the measured cell, the relaxed fractional coordinates put every atom but H within 0.13 Å of its measured place, and every H within 0.61 Å. A measured place of H is often rough, above all where it was found with X-rays, which hardly see H and put it too near the atom that it is bonded to. One C atom's nearest C in the measured crystal lies at 1.38 Å, and in the relaxed one those two lie 1.40 Å apart. Either the calculation or the measurement may be at fault, since published coordinates are often much less sure than the cell.", "Measured: volume 11.29 Å³/atom (293 K, diffraction)."], "structure": {"cell": {"a": 7.546, "b": 9.045, "c": 10.503, "alpha": 94.26, "beta": 92.38, "gamma": 95.7}, "sites": [["N", "2i", 0.2306, 0.4102, 0.1889], ["N", "2i", 0.2549, 0.5665, 0.9825], ["H", "2i", 0.0394, 0.2495, 0.492], ["H", "2i", 0.0881, 0.4277, 0.5752], ["H", "2i", 0.1404, 1.0157, 0.5788], ["H", "2i", 0.1531, 0.9998, 0.8141], ["H", "2i", 0.1583, 0.8342, 0.9912], ["H", "2i", 0.236, 0.1263, 0.3776], ["H", "2i", 0.2632, 0.3118, 0.5496], ["H", "2i", 0.2362, 0.8812, 0.4765], ["H", "2i", 0.3302, 0.3755, 0.8819], ["H", "2i", 0.3728, 0.0184, 0.5745], ["H", "2i", 0.3288, 0.0002, 0.1796], ["H", "2i", 0.3555, 0.1431, 0.9814], ["H", "2i", 0.3437, 0.662, 0.5637], ["H", "2i", 0.3527, 0.4975, 0.7381], ["Zn", "2i", 0.2207, 0.632, 0.1729], ["C", "2i", 0.1387, 0.3455, 0.5098], ["C", "2i", 0.1989, 0.8904, 0.7984], ["C", "2i", 0.2022, 0.798, 0.8978], ["C", "2i", 0.2153, 0.3355, 0.2929], ["C", "2i", 0.2485, 0.9442, 0.5699], ["C", "2i", 0.2499, 0.8435, 0.6767], ["C", "2i", 0.2485, 0.1855, 0.2923], ["C", "2i", 0.257, 0.6553, 0.8781], ["C", "2i", 0.2791, 0.3408, 0.0796], ["C", "2i", 0.2909, 0.4297, 0.9704], ["C", "2i", 0.2997, 0.1153, 0.1803], ["C", "2i", 0.3152, 0.1931, 0.0711], ["C", "2i", 0.3044, 0.7004, 0.658], ["C", "2i", 0.3086, 0.6071, 0.7565], ["O", "2i", 0.1681, 0.4175, 0.3938], ["Cl", "2i", 0.0083, 0.2447, 0.7823], ["Cl", "2i", 0.4708, 0.7554, 0.264]], "relaxed_in": "r²SCAN+rVV10", "before_relaxation": {"source": "a measured one from the Crystallography Open Database", "space_group": "P-1", "cell": {"a": 8.025, "b": 9.209, "c": 10.464, "alpha": 95.05, "beta": 93.45, "gamma": 92.38}, "sites": [["N", "2i", 0.238, 0.4131, 0.189], ["N", "2i", 0.2577, 0.5668, 0.9836], ["H", "2i", 0.0579, 0.278, 0.4891], ["H", "2i", 0.1185, 0.4216, 0.5738], ["H", "2i", 0.1345, 0.9688, 0.554], ["H", "2i", 0.1435, 0.975, 0.8124], ["H", "2i", 0.1515, 0.824, 0.9752], ["H", "2i", 0.2399, 0.1381, 0.3566], ["H", "2i", 0.2466, 0.3033, 0.5372], ["H", "2i", 0.2941, 0.8985, 0.5012], ["H", "2i", 0.3124, 0.3893, 0.8892], ["H", "2i", 0.3126, 0.0329, 0.6048], ["H", "2i", 0.323, 0.0207, 0.1693], ["H", "2i", 0.3436, 0.1494, 0.9877], ["H", "2i", 0.3551, 0.6759, 0.5856], ["H", "2i", 0.3678, 0.5238, 0.7483], ["Zn", "2i", 0.2266, 0.6333, 0.1788], ["C", "2i", 0.1482, 0.3498, 0.5079], ["C", "2i", 0.1887, 0.884, 0.7987], ["C", "2i", 0.1931, 0.7934, 0.8967], ["C", "2i", 0.2248, 0.3358, 0.2899], ["C", "2i", 0.2475, 0.9451, 0.5757], ["C", "2i", 0.2493, 0.8436, 0.6808], ["C", "2i", 0.2529, 0.1891, 0.2847], ["C", "2i", 0.2591, 0.6566, 0.879], ["C", "2i", 0.2814, 0.3419, 0.0755], ["C", "2i", 0.287, 0.4311, 0.9695], ["C", "2i", 0.3001, 0.1191, 0.1731], ["C", "2i", 0.3136, 0.1957, 0.065], ["C", "2i", 0.3146, 0.7066, 0.6645], ["C", "2i", 0.3214, 0.6144, 0.7617], ["O", "2i", 0.1811, 0.42, 0.3928], ["Cl", "2i", 0.0005, 0.2498, 0.781], ["Cl", "2i", 0.4602, 0.7508, 0.265]]}}, "notes_on_the_results": {"notes": ["DFT reaches this structure both by itself and after a learned potential has taken the relaxation's first steps. No distortion of lower symmetry was looked for, except any that an order of spins or orbitals brings, so the crystal may be unstable against one.", "Its volume ends 7% smaller than in the measured structure from which it began. The calculation leaves out thermal and zero-point expansion.", "The strongest bonds, judged by their lengths, form separate ZnC₁₄ON₂H₁₄Cl₂ groups, and the shortest contact between those is H–H at 2.34 Å. Between atoms other than H it is C–Cl at 3.11 Å.", "No moments survive from a start with parallel spins.", "The band gap is indirect, from the zone-boundary point k = (0, 0.5, −0.5) to Γ. The least direct gap lies at Γ. Here k is in the reciprocal axes of the conventional cell."]}, "run_times": {"relaxation_and_ground_state": ["The learned potential PET-MAD, first guess at the structure, which DFT may not use (68 atoms): 47 s on 4 vCPUs (AMD EPYC).", "r²SCAN+rVV10 single point, 2 runs (68 atoms, 18 k-points, spin-polarised): 25 to 38 s each on 16 vCPUs (Intel Xeon).", "r²SCAN+rVV10 relaxation, 5 runs (68 atoms): from 10 s (12 k-points, 2 steps) to 97 s (18 k-points, 16 steps) on 16 vCPUs, summing to 3.5 min.", "r²SCAN+rVV10 single point with band energies, 2 runs (68 atoms, 12 k-points): 24 s (bands at 16 k-points) and 95 s (bands at 82 k-points) on 16 vCPUs (Intel Xeon).", "Together these used 1.8 vCPU-hours."]}}